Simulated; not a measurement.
{"formula": "MnPdCl6", "space_group": "P-31m", "property": "magnetic ground state among collinear orders", "method": {"name": "r²SCAN+U+rVV10 (U = 1.7 eV on Mn)", "program": "dft", "known_error": "On oxides and halides with a U in our tests, it told rightly whether a magnet has a net moment or is an antiferromagnet in 158 of 184, missed measured ordered moments by 0.3 μB on average, and gave an order to 10 of 11 that really have none. Its competing phases and elements may have used any of our builds. Put on one zero, their energies agreed within 0.13 meV per atom in nine of ten, but about one magnetic run in fifty ended in another state."}, "notes": ["The moments are spins alone, and a site's is that within a sphere whose radius is about 0.4 of its atom's shortest bond.", "In our tests on five chlorides and bromides, the gap in r²SCAN with a U was up to 1.5 eV too narrow."], "caution": "Some of these results are doubtful; see the notes after them.", "values": {"magnetic_order": "antiferromagnetic", "kind_of_order_is_decided_in_this_method": false, "net_moment_μB_per_formula_unit": 0.0, "site_moments_μB": {"Mn": [4.45, -4.45]}, "list_of_orders": [{"order": "the ground state's order (spins opposed in none of the Mn–Mn pairs at 6.07 Å and all at 6.16 Å)", "energy_meV_per_magnetic_atom": -0.4}, {"order": "spins opposed in 2/3 of the Mn–Mn pairs at 6.07 Å and none at 6.16 Å", "energy_meV_per_magnetic_atom": -0.3}, {"order": "spins opposed in 2/3 of the Mn–Mn pairs at 6.07 Å and all at 6.16 Å", "energy_meV_per_magnetic_atom": -0.2}, {"order": "parallel spins", "energy_meV_per_magnetic_atom": 0}]}, "structure": {"cell": {"a": 6.071, "c": 6.159}, "sites": [["Mn", "1a", 0, 0, 0], ["Pd", "1b", 0, 0, 0.5], ["Cl", "6k", 0.3089, 0, 0.2732]], "relaxed_in": "r²SCAN+U+rVV10 (U = 1.7 eV on Mn)", "starting_structure": "a calculated one from the Alexandria database"}, "ground_state": {"method": "r²SCAN+U+rVV10", "program": "dft", "energy_above_hull_meV_per_atom": 53}, "notes_on_the_results": {"notes": ["By their coarse meshes of k-points, the list's energies can be several meV off.", "The lowest orders that were compared lie within 1 meV per magnetic atom of each other, so in this method the crystal would order only below about 10 K, if at all, unless other pairs of spins couple more strongly.", "The crystal's relaxation moved far from the starting structure.", "The crystal's relaxation began in space group C2/m with 8 atoms in the primitive cell, and ended within 0.03 Å of the higher symmetry of space group P-31m.", "The crystal lies 53 meV per atom above another structure of this formula, one from our own calculations in space group P-31c.", "The magnetic order is undecided, since the lowest states are too close to rank with confidence. One of them has a net moment of 5.0 μB per formula unit, and the values are for another. Spins are parallel out to 6.07 Å, and opposed in all of the Mn–Mn pairs at 6.16 Å and in all at 8.65 Å. The spins form alternating (001) layers, 6.2 Å apart. With its spins parallel, the net moment is 5.00 μB per formula unit, which counts the spin outside the spheres too.", "This is the lowest state found from eight collinear starts. The list's distances and energies, per Mn, are from rougher runs with fewer k-points, on the structure relaxed from parallel spins. With the two compared states relaxed and with the full k-points, this state lies 0.5 meV per Mn below parallel spins. The gap depends on the order: in r²SCAN+U+rVV10 and on the same k-points, another state, with a net moment of 5.0 μB per formula unit, has a gap that is 0.26 eV narrower."]}}